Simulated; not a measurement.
{"formula": "TlS", "space_group": "I4/mcm", "property": "relaxed structure and ground state", "method": {"name": "PBEsol", "program": "dft", "in_general": "The crystal is relaxed with density functional theory in a plane-wave PAW code, using PBEsol, a GGA functional, with spin. DFT starts from a learned potential's guess (PET-MAD or PET-OMat) where that lies near the starting structure, and from the starting structure too where the guess goes far. A few collinear magnetic orders are tried wherever a moment survives, and the relaxation keeps the starting symmetry unless such an order lowers it. All this is at 0 K, for perfectly ordered crystals, without zero-point energy, spin–orbit coupling, a Hubbard U or long-range dispersion forces.", "caveats": ["Spin–orbit coupling, which is left out, may narrow or close this gap. In our tests on 202 insulators with thallium, pooled over methods from PBE and r²SCAN to hybrids and G₀W₀, it took 0.15 eV off the gap in the median, and up to 1.0."]}, "structure": {"cell": {"a": 7.711, "c": 6.812}, "sites": [["Tl", "4a", 0, 0, 0.25], ["Tl", "4b", 0, 0.5, 0.25], ["S", "8h", 0.176, 0.676, 0]], "relaxed_in": "PBEsol", "starting_structure": "a measured one from the Crystallography Open Database", "before_relaxation": {"space_group": "I4/mcm", "cell": {"a": 7.786, "c": 6.8}, "sites": [["Tl", "4a", 0, 0, 0.25], ["Tl", "4b", 0, 0.5, 0.25], ["S", "8h", 0.179, 0.679, 0]]}}, "values": {"volume_Å3_per_atom": 25.31, "density_g_per_cm3": 7.76, "formation_energy_eV_per_atom": -0.214, "band_gap_eV": 0.24, "least_direct_gap_eV": 0.71, "magnetic_order": "none"}, "measured": ["Measured at an unlisted temperature: a = 7.786 Å and c = 6.800 Å (Hahn and Klingler, Zeitschrift für anorganische und allgemeine Chemie 260, 110, 1949; COD 1538054). The relaxed volume is 1.7% smaller. In the measured cell, the relaxed fractional coordinates put every atom within 0.04 Å of its measured place."], "notes_on_the_results": {"notes": ["Relaxed TlS: space group I4/mcm, 8 atoms in the primitive cell, 25.31 Å³ per atom, 7.76 g/cm³", "Neighbours: Tl1 has 8 S at 3.31 Å and 2 Tl at 3.41 Å. Tl2 has 4 S at 2.57 Å [TlS₄ tetrahedron, angles 97 to 116°]. S has 6 Tl (2 at 2.57 and 4 at 3.31 Å, the nearest two 83° apart).", "Formation energy: −0.214 eV per atom, from hcp Tl (space group P6_3/mmc) and orthorhombic S₈ (space group Fddd).", "Magnetism: no moments survive from a start with parallel spins.", "Band gap (PBEsol): 0.24 eV, indirect, from the zone-boundary point k = (1, 0, 0) to a point near k = (0.5, 0.5, 0.26). The least direct gap is 0.71 eV, at a point near k = (1, 0, 0.07). Spin–orbit coupling, which is left out, may narrow or close this gap. In our tests on 202 insulators with thallium, pooled over methods from PBE and r²SCAN to hybrids and G₀W₀, it took 0.15 eV off the gap in the median, and up to 1.0. Here k is in the reciprocal axes of the conventional cell."]}, "run_times": {"this_calculation": ["PBEsol single point (8 atoms, 45 k-points, spin-polarised): 11 s on 4 vCPUs (Intel Xeon).", "PBEsol relaxation, 2 runs (8 atoms): 21 s (192 k-points, 2 steps) and 27 s (5×5×5 k-mesh, 6 steps) on 4 vCPUs (Intel Xeon).", "PBEsol single point with band energies, 3 runs (8 atoms, 5×5×5 k-mesh): from 4 s (bands at 12 k-points) to 8 s (bands at 11 k-points) on 4 vCPUs (Intel Xeon), summing to 20 s.", "Together these used 5.3 vCPU-minutes."]}}